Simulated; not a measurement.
{"formula": "SrCa4P8", "space_group": "C2/m", "property": "band gap", "method": {"name": "HSE06, without phonons or spin–orbit coupling, but for the values that name the coupling", "program": "dft", "known_error": "In our tests on 150 semiconductors to which it gave 1 to 4 eV, HSE06 missed the measured gap by 0.3 eV on average, and was up to about 1 eV too narrow in ionic ones."}, "notes": ["HSE06's band edges were sought on its k-mesh, at points where the ground state's bands lie at or near their edges, and where its own levels pointed to a narrower gap. So a place that symmetry doesn't fix is usually taken from those bands, and is only rough.", "Coordinates of k are in the reciprocal axes of the conventional cell."], "structure": {"cell": {"a": 6.993, "b": 11.929, "c": 7.545, "beta": 107.18}, "sites": [["Sr", "2a", 0, 0, 0], ["Ca", "4g", 0, 0.3262, 0], ["Ca", "4h", 0, 0.1645, 0.5], ["P", "4i", 0.2805, 0, 0.7425], ["P", "4i", 0.4486, 0, 0.3386], ["P", "8j", 0.2221, 0.3453, 0.7332]], "relaxed_in": "r²SCAN", "starting_structure": "a calculated one, made by putting other elements into a structure from the Materials Project or the Crystallography Open Database and relaxing it with the learned potential PET-OMat"}, "values": {"band_gap_eV": 1.87, "gap_type": "direct", "valence_top_at": "near k = (0.67, 0, −0.33)", "conduction_bottom_at": "near k = (0.67, 0, −0.33)", "least_direct_gap_eV": 1.87, "band_gap_with_spin_orbit_eV": 1.86}, "ground_state": {"method": "r²SCAN", "program": "dft", "energy_above_hull_meV_per_atom": 7, "band_gap_eV": 1.41, "magnetic_order": "none"}, "notes_on_the_results": {"notes": ["The gap with spin–orbit coupling is HSE06's, less the 0.01 eV that the coupling takes from the gap in r²SCAN on this structure."]}, "run_times": {"this_property": ["HSE06 single point with band energies (13 atoms, 63 k-points, bands at 9 k-points): 35 s on 16 vCPUs (AMD EPYC).", "r²SCAN+SOC single point with band energies (13 atoms, 32 k-points, with a search for the band edges over many further k-points): 16 s on 16 vCPUs (AMD EPYC).", "Together these used 14 vCPU-minutes.", "Of these, the runs added for a study of the band edges with spin–orbit coupling (methods run: r²SCAN+SOC) used 4.3 vCPU-minutes.", "A calculation may also rest on runs that weren't added for it."]}}